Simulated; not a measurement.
{"formula": "KAgUSe3", "space_group": "Cmcm", "property": "effective masses", "method": {"name": "r²SCAN+rVV10 without spin–orbit coupling or phonons, as the bare bands' conductivity masses, averaged over each edge's carriers at 300 K", "program": "The DFT code and BoltzTraP2 26.3.1"}, "notes": ["A carrier's mass is the harmonic mean over directions.", "The distance to the next band is the least at one k-point, among the states within 0.1 eV of the edge.", "A density-of-states mass is that of one band with both spins which would hold as many carriers.", "The moments are held in their order, which a real crystal may have lost at 300 K. Another order, even of nearly the same energy, can halve or double a heavy mass.", "In reality an actinide's 5f bands are much changed by spin–orbit coupling and by correlation, which are left out, so the figures for any edge that is made of them are only a rough guide.", "Coordinates of k are in the reciprocal axes of the conventional cell.", "The remaining notes are on the crystal's structure and ground state.", "A partly filled 5f shell has several states in r²SCAN, and a calculation can end in one that is up to 0.1 eV per atom above the lowest, with another gap and another ranking of the magnetic orders.", "The ground state's moments on uranium are the spins alone, without the orbital moments that spin–orbit coupling brings. The real moments on uranium, and their order, may be quite different, or they may vanish.", "r²SCAN puts the filled 5f levels of uranium too high and the empty ones too low, so the real gap may be much wider than r²SCAN's.", "r²SCAN+rVV10 can choose the wrong magnetic order, or give one to a crystal that really has none."], "caution": "Some of these results are doubtful; see the notes after them.", "values": {"electron_mass_mₑ": 4.6, "electron_masses_by_direction_mₑ": {"along a": 2.1, "along c": 9.0, "along b": 14}, "electron_density_of_states_mass_mₑ": 5.6, "effective_density_of_conduction_states_at_300_K_per_cm3": 3.4e+20, "conduction_bottom_at": "zone-boundary point k = (0.5, 0.5, 0)", "distance_to_the_next_conduction_band_of_its_spin_eV": 0.0, "distance_to_the_conduction_bottom_of_the_other_spin_eV": 0.94, "hole_mass_mₑ": 1.6, "hole_masses_by_direction_mₑ": {"along a": 0.76, "along c": 2.4, "along b": 8.0}, "hole_density_of_states_mass_mₑ": 1.3, "effective_density_of_valence_states_at_300_K_per_cm3": 3.5e+19, "valence_top_at": "Γ", "distance_to_the_next_valence_band_of_its_spin_eV": 0.03, "distance_to_the_valence_top_of_the_other_spin_eV": 0.92}, "structure": {"cell": {"a": 4.246, "b": 14.209, "c": 10.814}, "sites": [["K", "4c", 0, 0.2524, 0.25], ["Ag", "4c", 0, 0.5414, 0.25], ["U", "4a", 0, 0, 0], ["Se", "4c", 0, 0.9296, 0.25], ["Se", "8f", 0, 0.3682, 0.5428]], "relaxed_in": "r²SCAN+rVV10", "starting_structure": "a calculated one from the Open Quantum Materials Database"}, "ground_state": {"method": "r²SCAN+rVV10", "program": "dft", "energy_above_hull_meV_per_atom": 0, "magnetic_order": "ferromagnetic", "kind_of_order_is_decided_in_this_method": false}, "notes_on_the_results": {"notes": ["Those differ slightly, which adds to the error of any difference between the runs, and can by itself fail a check.", "HSE06 puts the conduction bottom at zone-boundary point k = (0.5, 0.5, 0.5), so the electrons' masses may differ from these.", "The gap of these bands, 0.32 eV, is well under HSE06's, 1.86, so their edges may be other states than the real ones, or have other shapes.", "A check of the slopes at some points suggests that the interpolation makes the electrons about 7% too light.", "The remaining notes are on the crystal's structure and ground state.", "The magnetic order is undecided, since the lowest states are too close to rank with confidence."], "on_the_method": {"known_error": "We have no test on magnets or on bands as narrow as its electrons', whose masses depend strongly on the functional, and whose real carriers often hop as small polarons."}}, "run_times": {"this_property": ["r²SCAN+rVV10 single point with band energies, 2 runs (12 atoms, 288 k-points, bands at 42 k-points, spin-polarised): 29 to 86 s each on 16 vCPUs.", "r²SCAN+rVV10 single point with band energies, 6 runs (12 atoms, 288 k-points, spin-polarised): from 4.2 min (bands at 1 k-point) to 12 min (bands at 320 k-points) on 16 vCPUs, summing to 40 min.", "BoltzTraP2, band interpolation and Boltzmann transport (12 atoms, 8 bands, 496 irreducible k-points): 5 s on 4 vCPUs (Intel Xeon).", "Together these used 11 vCPU-hours."]}}